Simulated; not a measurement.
{"formula": "Ba10Y5Cu15O32", "space_group": "P-1", "property": "electric field gradients and quadrupole couplings", "method": {"name": "r²SCAN+U (U = 3 eV on Cu)", "program": "dft", "known_error": "In our tests on 74 crystals, none a known magnet or with a U, 83 quadrupole couplings lay typically 10% from the measured ones, but small ones can be far off, and in four salts with nearly degenerate d orbitals Fe's Mössbauer splittings were mostly 1.6 to 3 times too large."}, "notes": ["The gradients are for atoms at rest. Vzz is the tensor's principal value of largest size. A coupling is the size of eQVzz/h, for the isotope's tabulated quadrupole moment Q (Stone, IAEA, INDC(NDS)-0833, 2021). A site's number counts its element's sites in the structure's order.", "The gradients are those of the magnetic state, whose order, uneven filling of the orbitals or slight distortion can give a site a gradient or an asymmetry that the structure's symmetry forbids. Where it makes a site's atoms differ, the largest is given. An NQR line leaves out the hyperfine field of that order, which would split it.", "The remaining notes are on the crystal's structure and ground state.", "In our tests on ten oxides and oxychlorides of divalent Cu, the gap in r²SCAN with a U missed measured ones by 0.4 eV on average, and was from 1.0 too narrow to 0.4 too wide.", "r²SCAN+U can choose the wrong magnetic order, or give one to a crystal that really has none."], "caution": "Some of these results are doubtful; see the notes after them.", "structure": {"cell": {"a": 5.47, "b": 13.024, "c": 13.902, "alpha": 114.32, "beta": 100.46, "gamma": 90.38}, "sites": [["Ba", "2i", 0.0487, 0.309, 0.1247], ["Ba", "2i", 0.1253, 0.6915, 0.2776], ["Ba", "2i", 0.2564, 0.3075, 0.5265], ["Ba", "2i", 0.3328, 0.6914, 0.68], ["Ba", "2i", 0.4605, 0.3011, 0.9204], ["Y", "1a", 0, 0, 0], ["Y", "2i", 0.2001, 1.0001, 0.3998], ["Y", "2i", 0.4002, 0.9976, 0.7988], ["Cu", "1c", 0, 0.5, 0], ["Cu", "2i", 0.0722, 0.8628, 0.145], ["Cu", "2i", 0.129, 0.1398, 0.2564], ["Cu", "2i", 0.1868, 0.5003, 0.3951], ["Cu", "2i", 0.2735, 0.8608, 0.5446], ["Cu", "2i", 0.3306, 0.1371, 0.6552], ["Cu", "2i", 0.3941, 0.4999, 0.7958], ["Cu", "2i", 0.4754, 0.8625, 0.9454], ["O", "2i", 0.0258, 0.1226, 0.549], ["O", "2i", 0.0301, 0.6528, 0.0611], ["O", "2i", 0.0766, 0.8787, 0.6517], ["O", "2i", 0.1019, 0.5001, 0.7013], ["O", "2i", 0.1249, 0.1199, 0.7476], ["O", "2i", 0.1756, 0.875, 0.8503], ["O", "2i", 0.1977, 0.3481, 0.3483], ["O", "2i", 0.2228, 0.1177, 0.9466], ["O", "2i", 0.2577, 0.6527, 0.4696], ["O", "2i", 0.2766, 0.8798, 0.0516], ["O", "2i", 0.3232, 0.1207, 0.1483], ["O", "2i", 0.3748, 0.8804, 0.2516], ["O", "2i", 0.4048, 0.3475, 0.747], ["O", "2i", 0.4231, 0.1204, 0.3485], ["O", "2i", 0.4662, 0.6523, 0.8691], ["O", "2i", 0.4741, 0.8798, 0.4516]], "relaxed_in": "r²SCAN+U (U = 3 eV on Cu)", "starting_structure": "a calculated one from the Materials Project"}, "values": {"sites": {"Ba1": {"Vzz_1e21_V_per_m2": 8.93, "asymmetry": 0.44, "isotope": "137Ba", "quadrupole_coupling_size_MHz": 50.9, "highest_NQR_line_MHz": 26.3}, "Ba2": {"Vzz_1e21_V_per_m2": 9.12, "asymmetry": 0.4, "isotope": "137Ba", "quadrupole_coupling_size_MHz": 52.0, "highest_NQR_line_MHz": 26.7}, "Ba3": {"Vzz_1e21_V_per_m2": 10.6, "asymmetry": 0.29, "isotope": "137Ba", "quadrupole_coupling_size_MHz": 60.3, "highest_NQR_line_MHz": 30.6}, "Ba4": {"Vzz_1e21_V_per_m2": 10.7, "asymmetry": 0.3, "isotope": "137Ba", "quadrupole_coupling_size_MHz": 61.2, "highest_NQR_line_MHz": 31.1}, "Ba5": {"Vzz_1e21_V_per_m2": 16.0, "asymmetry": 0.5, "isotope": "137Ba", "quadrupole_coupling_size_MHz": 91.2, "highest_NQR_line_MHz": 47.5}, "Y1": {"Vzz_1e21_V_per_m2": -2.45, "asymmetry": 0.16}, "Y2": {"Vzz_1e21_V_per_m2": -1.64, "asymmetry": 0.92}, "Y3": {"Vzz_1e21_V_per_m2": -1.73, "asymmetry": 0.88}, "Cu1": {"Vzz_1e21_V_per_m2": -12.3, "asymmetry": 0.01, "Vzz_axis": "towards a neighbouring O", "isotope": "63Cu", "quadrupole_coupling_size_MHz": 65.4, "highest_NQR_line_MHz": 32.7}, "Cu2": {"Vzz_1e21_V_per_m2": -8.86, "asymmetry": 0.02, "Vzz_axis": "at 84° to its shortest bond (to O)", "isotope": "63Cu", "quadrupole_coupling_size_MHz": 47.1, "highest_NQR_line_MHz": 23.6}, "Cu3": {"Vzz_1e21_V_per_m2": -8.94, "asymmetry": 0.1, "Vzz_axis": "at 83° to its shortest bond (to O)", "isotope": "63Cu", "quadrupole_coupling_size_MHz": 47.5, "highest_NQR_line_MHz": 23.8}, "Cu4": {"Vzz_1e21_V_per_m2": 8.41, "asymmetry": 0.55, "Vzz_axis": "towards a neighbouring O", "isotope": "63Cu", "quadrupole_coupling_size_MHz": 44.7, "highest_NQR_line_MHz": 23.5}, "Cu5": {"Vzz_1e21_V_per_m2": -8.95, "asymmetry": 0.09, "Vzz_axis": "at 83° to its shortest bond (to O)", "isotope": "63Cu", "quadrupole_coupling_size_MHz": 47.6, "highest_NQR_line_MHz": 23.8}, "Cu6": {"Vzz_1e21_V_per_m2": -8.35, "asymmetry": 0.1, "Vzz_axis": "at 84° to its shortest bond (to O)", "isotope": "63Cu", "quadrupole_coupling_size_MHz": 44.4, "highest_NQR_line_MHz": 22.2}, "Cu7": {"Vzz_1e21_V_per_m2": 8.55, "asymmetry": 0.49, "Vzz_axis": "towards a neighbouring O", "isotope": "63Cu", "quadrupole_coupling_size_MHz": 45.5, "highest_NQR_line_MHz": 23.6}, "Cu8": {"Vzz_1e21_V_per_m2": -8.4, "asymmetry": 0.09, "Vzz_axis": "at 84° to its shortest bond (to O)", "isotope": "63Cu", "quadrupole_coupling_size_MHz": 44.7, "highest_NQR_line_MHz": 22.4}, "O1": {"Vzz_1e21_V_per_m2": 9.78, "asymmetry": 0.26, "isotope": "17O", "quadrupole_coupling_size_MHz": 6.05, "highest_NQR_line_MHz": 1.79}, "O2": {"Vzz_1e21_V_per_m2": 7.45, "asymmetry": 0.04, "isotope": "17O", "quadrupole_coupling_size_MHz": 4.61, "highest_NQR_line_MHz": 1.38}, "O3": {"Vzz_1e21_V_per_m2": 9.76, "asymmetry": 0.23, "isotope": "17O", "quadrupole_coupling_size_MHz": 6.04, "highest_NQR_line_MHz": 1.79}, "O4": {"Vzz_1e21_V_per_m2": 17.9, "asymmetry": 0.39, "isotope": "17O", "quadrupole_coupling_size_MHz": 11.1, "highest_NQR_line_MHz": 3.22}, "O5": {"Vzz_1e21_V_per_m2": 9.82, "asymmetry": 0.23, "isotope": "17O", "quadrupole_coupling_size_MHz": 6.08, "highest_NQR_line_MHz": 1.8}, "O6": {"Vzz_1e21_V_per_m2": 9.85, "asymmetry": 0.23, "isotope": "17O", "quadrupole_coupling_size_MHz": 6.1, "highest_NQR_line_MHz": 1.81}, "O7": {"Vzz_1e21_V_per_m2": 7.39, "asymmetry": 0.17, "isotope": "17O", "quadrupole_coupling_size_MHz": 4.57, "highest_NQR_line_MHz": 1.36}, "O8": {"Vzz_1e21_V_per_m2": 9.87, "asymmetry": 0.23, "isotope": "17O", "quadrupole_coupling_size_MHz": 6.11, "highest_NQR_line_MHz": 1.81}, "O9": {"Vzz_1e21_V_per_m2": 7.42, "asymmetry": 0.17, "isotope": "17O", "quadrupole_coupling_size_MHz": 4.59, "highest_NQR_line_MHz": 1.37}, "O10": {"Vzz_1e21_V_per_m2": 9.86, "asymmetry": 0.23, "isotope": "17O", "quadrupole_coupling_size_MHz": 6.11, "highest_NQR_line_MHz": 1.81}, "O11": {"Vzz_1e21_V_per_m2": 9.79, "asymmetry": 0.23, "isotope": "17O", "quadrupole_coupling_size_MHz": 6.06, "highest_NQR_line_MHz": 1.8}, "O12": {"Vzz_1e21_V_per_m2": 9.97, "asymmetry": 0.2, "isotope": "17O", "quadrupole_coupling_size_MHz": 6.17, "highest_NQR_line_MHz": 1.84}, "O13": {"Vzz_1e21_V_per_m2": 7.4, "asymmetry": 0.17, "isotope": "17O", "quadrupole_coupling_size_MHz": 4.58, "highest_NQR_line_MHz": 1.37}, "O14": {"Vzz_1e21_V_per_m2": 10.0, "asymmetry": 0.19, "isotope": "17O", "quadrupole_coupling_size_MHz": 6.22, "highest_NQR_line_MHz": 1.85}, "O15": {"Vzz_1e21_V_per_m2": 7.43, "asymmetry": 0.16, "isotope": "17O", "quadrupole_coupling_size_MHz": 4.6, "highest_NQR_line_MHz": 1.37}, "O16": {"Vzz_1e21_V_per_m2": 9.85, "asymmetry": 0.23, "isotope": "17O", "quadrupole_coupling_size_MHz": 6.1, "highest_NQR_line_MHz": 1.81}}}, "ground_state": {"method": "r²SCAN+U", "program": "dft", "energy_above_hull_meV_per_atom": 10, "magnetic_order": "antiferromagnetic"}, "notes_on_the_results": {"notes": ["By Löwdin's projections, Cu1's d orbitals hold 9.63 electrons, and dxy + dx²−y² − (dxz + dyz)/2 − dz² is +0.31, with z along the axis of Vzz; Cu3's d orbitals hold 9.33 electrons, and dxy + dx²−y² − (dxz + dyz)/2 − dz² is −0.55, with z along the axis of Vzz; Cu5's d orbitals hold 9.33 electrons, and dxy + dx²−y² − (dxz + dyz)/2 − dz² is −0.55, with z along the axis of Vzz. These counts move charge from anions to cations, so they compare only between sites with like neighbours, and to about 0.03 electron. A positive imbalance makes Vzz more positive, but uneven p orbitals, which aren't counted, often outweigh it.", "Where the asymmetry is near 1, Vzz's sign and axis say little.", "The remaining notes are on the crystal's structure and ground state.", "The electrons with a U may settle in several states, and this is the lowest that a search found in this cell."]}, "run_times": {"this_property": ["r²SCAN+U single point with electric field gradients (124 atoms, 30 k-points, spin-polarised): 14 min on 32 vCPUs (Intel Xeon).", "r²SCAN+U single point (124 atoms, 30 k-points, spin-polarised): 14 min on 32 vCPUs (Intel Xeon).", "Together these used 15 vCPU-hours."]}}